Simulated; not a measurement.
{"formula": "Mg2RhAg2", "space_group": "Cmmm", "property": "electric field gradients and quadrupole couplings", "method": {"name": "r²SCAN", "program": "dft", "known_error": "In our tests on 74 crystals, 83 quadrupole couplings of various elements lay typically 10% from the measured ones, and within 25% four times in five, though small ones can be far off."}, "notes": ["The gradients are for atoms at rest. Vzz is the tensor's principal value of largest size. A coupling is the size of eQVzz/h, for the isotope's tabulated quadrupole moment Q (Stone, IAEA, INDC(NDS)-0833, 2021)."], "caution": "Some of these results are doubtful; see the notes after them.", "values": {"sites": {"Mg": {"Vzz_1e21_V_per_m2": 0.72, "asymmetry": 0.0, "Vzz_axis": "along b (towards a neighbouring Mg)", "isotope": "25Mg", "quadrupole_coupling_size_MHz": 3.48, "highest_NQR_line_MHz": 1.04}, "Rh": {"Vzz_1e21_V_per_m2": 4.62, "asymmetry": 0.5}, "Ag": {"Vzz_1e21_V_per_m2": -5.28, "asymmetry": 0.93}}}, "structure": {"cell": {"a": 3.173, "b": 17.311, "c": 3.123}, "sites": [["Mg", "4i", 0, 0.084, 0], ["Rh", "2c", 0.5, 0, 0.5], ["Ag", "4j", 0, 0.3158, 0.5]], "relaxed_in": "r²SCAN", "starting_structure": "a calculated one from the Alexandria database"}, "ground_state": {"method": "r²SCAN", "program": "dft", "energy_above_hull_meV_per_atom": 74, "magnetic_order": "none"}, "notes_on_the_results": {"notes": ["At Rh and Ag, a coarser mesh of k-points may change the gradient by up to a quarter, or by 0.04 × 10²¹ V/m² where it is small.", "Where the asymmetry is near 1, Vzz's sign and axis say little."]}, "run_times": {"this_property": ["r²SCAN single point with electric field gradients (5 atoms, 4,680 k-points): 17 s on 16 vCPUs (AMD EPYC).", "r²SCAN single point with electric field gradients (5 atoms, 2,080 k-points): 22 s on 4 vCPUs (AMD EPYC).", "Together these used 6.0 vCPU-minutes."]}}